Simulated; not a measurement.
{"formula": "Rb3Tm3NpS8", "space_group": "R-3m", "property": "effective masses", "method": {"name": "r²SCAN+rVV10 without spin–orbit coupling or phonons, as the bare bands' conductivity masses, averaged over each edge's carriers at 300 K", "program": "Our DFT code and BoltzTraP2 26.3.1 (and our DFT code for the ground state's spin–orbit coupling)", "known_error": "We have no test on magnets or on bands as narrow as its electrons', whose masses depend strongly on the functional, and whose real carriers often hop as small polarons."}, "notes": ["A carrier's mass is the harmonic mean over directions.", "The distance to the next band is the least at one k-point, among the states within 0.1 eV of the edge.", "A density-of-states mass is that of one band with both spins which would hold as many carriers.", "Real 4f levels, which are left out, can lie within the gap, and then take the place of a band edge.", "The moments are held in their order, which a real crystal may have lost at 300 K. Another order, even of nearly the same energy, can halve or double a heavy mass.", "Values are capped at 50 mₑ. A heavier mass is only rough, and the interpolation's noise can make it far too light.", "In reality an actinide's 5f bands are much changed by spin–orbit coupling and by correlation, which are left out, so the figures for any edge that is made of them are only a rough guide.", "Coordinates of k are in the reciprocal axes of the conventional cell.", "The remaining notes are on the crystal's structure and ground state.", "Tm is calculated as trivalent, with its 4f electrons held in the core, so their moment and levels are left out. Its PAW file is pslibrary's, regenerated with an added f projector that was set by agreement with VASP.", "Tm's empty 4f level may really lie below the conduction band, and narrow the gap.", "A partly filled 5f shell has several states in r²SCAN, and a calculation can end in one that is up to 0.1 eV per atom above the lowest, with another gap and another ranking of the magnetic orders.", "The ground state's moments on neptunium are the spins alone, without the orbital moments that spin–orbit coupling brings. The real moments on neptunium, and their order, may be quite different, or they may vanish.", "r²SCAN puts the filled 5f levels of neptunium too high and the empty ones too low, so the real gap may be much wider than r²SCAN's.", "With spin–orbit coupling a gap in r²SCAN+rVV10 is usually too narrow, so it needn't be nearer the real one than the gap without.", "r²SCAN+rVV10 can choose the wrong magnetic order, or give one to a crystal that really has none."], "caution": "Some of these results are doubtful; see the notes after them.", "structure": {"cell": {"a": 7.916, "c": 23.115}, "sites": [["Rb", "9d", 0.5, 0, 0.5], ["Tm", "9e", 0.5, 0, 0], ["Np", "3a", 0, 0, 0], ["S", "6c", 0, 0, 0.2704], ["S", "18h", 0.1666, 0.8334, 0.0628]], "relaxed_in": "r²SCAN+rVV10", "starting_structure": "a calculated one from the Alexandria database"}, "values": {"electron_mass_mₑ": 3.5, "electron_masses_by_direction_mₑ": {"in the ab plane": 2.4, "along c": "over 50"}, "electron_density_of_states_mass_mₑ": 5.8, "effective_density_of_conduction_states_at_300_K_per_cm3": 3.5e+20, "conduction_bottom_at": "zone-boundary point k = (0, 0.5, 1)", "distance_to_the_next_conduction_band_of_its_spin_eV": 0.0, "distance_to_the_conduction_bottom_of_the_other_spin_eV": 0.72, "hole_mass_mₑ": 2.3, "hole_masses_by_direction_mₑ": {"in the ab plane": 1.6, "along c": 23}, "hole_density_of_states_mass_mₑ": 1.6, "effective_density_of_valence_states_at_300_K_per_cm3": 5.3e+19, "valence_top_at": "Γ", "distance_to_the_next_valence_band_of_its_spin_eV": 0.06, "distance_to_the_valence_top_of_the_other_spin_eV": 0.61}, "ground_state": {"method": "r²SCAN+rVV10", "program": "Our DFT code, and our DFT code for spin–orbit coupling", "energy_above_hull_meV_per_atom": 1, "magnetic_order_without_4f_moments": "ferromagnetic"}, "notes_on_the_results": {"notes": ["Electrons, whose edge lies at the zone-boundary point k = (0, 0.5, 1): 2.36 mₑ in the ab plane and 150 along c, with a harmonic mean of 3.51. Their density-of-states mass, that of one band with both spins which would hold as many carriers as all their valleys do, is 5.81 mₑ. At the edge's own wavevector, the next band of its spin lies 0.28 eV higher. Among the states within 0.1 eV of the edge, that vertical distance falls to zero. The other spin's edge lies about 0.72 eV higher.", "HSE06 puts the valence top in the other spin, so the holes' masses may differ from these.", "The gap of these bands, 1.35 eV, is well under HSE06's, 2.85, so their edges may be other states than the real ones, or have other shapes.", "The remaining notes are on the crystal's structure and ground state.", "The earlier builds can't add it with PAW files that hold 4f electrons in the core. The runs started from the ground state's moments, but not from its filling of the f orbitals, and may have ended in another. The two runs' gaps are 1.29 eV with the coupling and 1.42 eV without it, and the gap that is given adds that change to the ground state's own. The run with the coupling was started afresh, and also from the state without it. The starts ended within 0.1 meV per atom of each other, and the first is given."]}, "run_times": {"this_property": ["Our DFT code, r²SCAN+rVV10 single point with band energies, 5 runs (15 atoms, 100 k-points, spin-polarised): from 4.7 min (bands at 40 k-points) to 9.2 min (bands at 320 k-points) on 16 vCPUs (Intel Xeon), summing to 34 min.", "BoltzTraP2, band interpolation and Boltzmann transport (15 atoms, 7 bands, 547 irreducible k-points): 8 s on 4 vCPUs (AMD EPYC).", "Together these used 9.0 vCPU-hours."]}}